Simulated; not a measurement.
{"formula": "LiPd7", "space_group": "Fm-3m", "property": "plasma frequency and Fermi velocity", "method": {"name": "r²SCAN", "program": "The DFT code and BoltzTraP2 26.3.1", "known_error": "In our tests on 28 metals, its plasma frequencies missed the measured ones by 13% in the median and were mostly too high, most of all in the magnets Fe and FeSn, at 1.7 and 2.6 times the measured."}, "notes": ["BoltzTraP2 interpolated the bands from 2600 irreducible k-points. The sums over the Fermi surface are at 300 K, without spin–orbit coupling. The plasma frequency is Drude's, unscreened. All electrons are taken to have one mean free path λ, which isn't calculated. Correlations that make electrons heavier are left out.", "These are the figures of the magnetic order that is given, and can change much with that order."], "caution": "The crystal's structure or ground state is in some doubt; see the notes after the results.", "structure": {"cell": {"a": 7.756}, "sites": [["Li", "4a", 0, 0, 0], ["Pd", "4b", 0.5, 0.5, 0.5], ["Pd", "24d", 0, 0.25, 0.25]], "relaxed_in": "r²SCAN", "starting_structure": "a calculated one from the Materials Project"}, "values": {"plasma_frequency_eV": 5.57, "rms_fermi_velocity_1e5_m_per_s": 3.91, "resistivity_times_mean_free_path_1e-16_ohm_m2": 7.44, "spin_polarisation_of_current_percent": -11}, "ground_state": {"method": "r²SCAN", "program": "dft", "energy_above_hull_meV_per_atom": 0, "magnetic_order": "ferromagnetic", "kind_of_order_is_decided_in_this_method": false}, "notes_on_the_results": {"notes": ["The mean plasma frequency is 3.71 eV for the majority spin and 4.15 eV for the minority spin, which add in squares. In these sums the two spins have 0.41 and 0.72 states per eV and atom, with root-mean-square velocities of 4.35 and 3.65 × 10⁵ m/s. With one relaxation time, the current's spin polarisation is 11%, in favour of the minority spin.", "The remaining notes are on the crystal's structure and ground state.", "The magnetic order is undecided, since the lowest states are too close to rank with confidence. DFT often gives a metal weak moments that the real one lacks, so this one's may not be real."]}, "run_times": {"this_property": ["r²SCAN single point with band energies, 2 runs (8 atoms, 9×9×9 k-mesh, spin-polarised): 19 s (bands at 35 k-points) and 25 s (bands at 72 k-points) on 4 vCPUs (AMD EPYC).", "r²SCAN single point with band energies, 14 runs (8 atoms, 9×9×9 k-mesh, spin-polarised): from 12 s (bands at 165 k-points) to 25 s (bands at 413 k-points) on 16 vCPUs (AMD EPYC), summing to 4.6 min.", "BoltzTraP2, band interpolation and Boltzmann transport, 6 runs (8 atoms): from 16 s (28 bands, 35 irreducible k-points) to 2.2 min (28 bands, 2,600 irreducible k-points) on 4 vCPUs (AMD EPYC), summing to 5.0 min.", "Together these used 96 vCPU-minutes."]}}